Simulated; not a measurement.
{"property": "capture of carriers at a defect's level", "host": "α-Al₂O₃", "formula": "Al2O3", "space_group": "R-3c", "defect": "Si on a site of Al next to a vacancy of Al", "symbol": "Si_Al–v_Al", "level": "(0/-1)", "method": "Every value is calculated by DFT, and not measured, in our plane-wave PAW DFT code. Each is under its method's name: the screened hybrid HSE06; DD-r²SCAN, which is r²SCAN with a share of 1/ε∞ = 0.322 of unscreened exact exchange; the middle-range hybrid HISS; or plain r²SCAN, whose gap is too narrow. The cell has 190 sites, on r²SCAN's lattice, with one mean-value k-point and smooth cutoffs centred on 510 eV (HSE06 and HISS) and 540 eV (DD-r²SCAN and r²SCAN). Each charge's start came from a search of many sites, shapes and spins in r²SCAN and HSE06, on an earlier build. HSE06 relaxed those starts. To find two states that a downhill path joins, one charge's structure is then given the other charge and relaxed. Each method relaxed both states at those spins, and followed each along the line through the minima, with closed shells kept unpolarised. Lower electronic states were searched for at both minima's structures, and not at the other points. The points take a looser SCF tolerance than the default, which moved a test's energy by under 0.2 meV. Where the carrier leaves its orbital on the defect, the difference of the two curves is extended as a straight line. Levels have Kumagai and Oba's correction (Phys. Rev. B 89, 195205), and count from that method's own band edges. The ions beyond the cell are added, as a second vibration that a point charge displaces, to the relaxation energies, Huang–Rhys factors, light, barriers and cross-sections. Cross-sections follow Alkauskas, Yan and Van de Walle (Phys. Rev. B 90, 075202), on each method's anharmonic curves. All take HSE06's electron–phonon coupling with the bands within 26 meV of the edge, uncorrected for the cell's charge, and a point charge's Sommerfeld factor at HSE06's harmonic mean mass. That analysis is by our own code. There is no spin–orbit coupling, dispersion term, vibrational entropy or narrowing of the gap by vibrations.", "lab_check": {"result": "This kind missed most of the marks that were set before it was compared with measurements. Only its levels passed. The figures are HSE06's, mostly for Si, Ge and GaN, and no gate oxide or silicon nitride was checked.", "levels": "Passed in HSE06 and DD-r²SCAN, and missed in the other two. 55 of 57 were found, and missed by 0.13 eV on average (10% of the gap), and by up to 0.67. DD-r²SCAN's missed by 0.13, HISS's by 0.18 and r²SCAN's by 0.28. Differences within a host missed by 0.14 eV, which is 90% of their mean size, though those over 0.2 eV had the right sign in 93% of pairs. The only three in oxides (Ga₂O₃ and ZnO) were all about 0.4 eV too shallow (34 to 71% of their depth). HSE06's gaps of GaN and AlN are 8% too narrow, and the other hybrids' 5 to 16% too wide. Oxides' gaps may be further off.", "relaxation_energies": "Missed. 20 were too large by 0.17 eV on average (53% of the measured mean), as an offset and not a factor, and the other hybrids' were larger still. In GaN about 0.07 eV of that comes from how the measured ones are defined. Changes within a host were good to 28%, and those over 0.1 eV had the right sign in 96% of pairs. Ten phonon energies were 37% too low, largely as they leave out the ions beyond the cell.", "light": "Missed. All 16 energies were too low, by 0.45 eV on average (17%; DD-r²SCAN's missed by 12% and HISS's by 11%) and by up to 1.3 in ZnO, though changes over 0.2 eV within a host all had the right sign. Ten widths in GaN were within 11% on average, but their order was unreliable.", "cross_sections": "Missed badly. 30 of 44 got a value. The 16 that release under three times their relaxation energy were off by a median factor of 10, and by up to 10⁵. The other 14 were off by a median factor of about 6,000, and by up to 10¹⁰ or more, nearly all too low, as were all 7 at attractive centres.", "barriers": "Missed. The cross-sections' own had a value for only 11, which missed by 0.02 eV on average, or as much as their size. Of the 16 classical barriers on the curves, 8 were under 0.1 eV, and the rest were 0.12 to 2.3 eV. So a high barrier or a small cross-section here doesn't show that the real capture is slow."}, "known_error": "A random sample, of 69 levels of 25 defects, was repeated in HSE06 in a cell about twice as large, at one k-point. In gaps over 2 eV the levels moved by 0.3% of the gap on average, the relaxation energies by 1.5% of their mean and the barriers by 5% of theirs. In narrower gaps those were 1.3%, 7% and 27%, the last mostly in a few cases. Cross-sections typically moved under twofold, but at worst by over 10⁵ (in Ge). By the later, fuller set of those repeats, about one in nine distances between the minima, and one in seven Huang–Rhys factors, moved by 10% or more. Searching 26 crossings in all coordinates changed their barriers by about 20% of their mean, and lowered 5 by over 0.1 eV. In a small cell, VASP's HSE06 repeated 172 sums of the two relaxation energies to 0.3% of their mean in the wider gaps, and to 0.5% in the narrower. In one more it ended in another electronic state, and was 55% higher. A barrier that rests on an extended curve is rough. Searching 61 defects again, with three times the random moves, found a lower state at 7 of their 183 stable charges (4%).", "definitions": "Q is the mass-weighted distance along the straight line from the higher charge's minimum (x = 0) to the lower's (x = 1). A charge's relaxation energy is its energy at the other's structure above its own minimum. Its phonon energy is from the cell's curvature along Q about that minimum, and its Huang–Rhys factor counts the phonons in its relaxation. A barrier on the curves is the least classical energy at which the two states meet, with the carrier at its band's edge. Tunnelling or a crossing off the line can make a real activation energy far lower, and a repulsive centre's field adds to it. Marcus's is (released − λ)²/4λ, for the mean relaxation energy λ, where the two are within twofold. A capture is inverted if it releases more than the final charge's relaxation energy. Light's energies are vertical ones, between the level and that band's edge. They're given where they lie in the gap and both charges keep the carrier on the defect, and don't show that it glows. A width is at half height, for a Gaussian. It takes one vibration along the line for all those in the cell, and so is narrower than they would give wherever soft and stiff ones both take part. A cross-section is for direct capture by many phonons alone, into one final structure, and is the coefficient over √(3kT/m), with the density-of-states mass. It leaves out capture through excited or hydrogen-like states, other vibrations, Auger capture and light, so a real one can be far larger. The carrier is taken to be in its band, though many oxides trap holes by themselves. A host's atom between the sites, with an empty site beside it, has sometimes just swung aside by about 1 Å, with its bonds whole. A small v is a vacancy.", "notes_with_values_in_HSE06_unless_they_name_another_method": ["Some of these results are doubtful; see the notes after them."], "band_gap_eV": {"HSE06": 8.11, "DD-r²SCAN": 10.15, "HISS": 9.45, "r²SCAN": 7.15}, "level_above_valence_band_eV": {"HSE06": 1.61, "DD-r²SCAN": 2.69, "HISS": 2.15, "r²SCAN": 0.98}, "distance_between_the_minima_u½Å": {"HSE06": 1.47, "DD-r²SCAN": 1.57, "HISS": 1.57, "r²SCAN": 0.79}, "longest_move_of_an_atom_Å": {"HSE06": 0.15, "DD-r²SCAN": 0.17, "HISS": 0.17, "r²SCAN": 0.05}, "part_of_each_relaxation_energy_from_ions_beyond_the_cell_eV": 0.39, "states": [{"charge": 0, "net_spin_μB": 2, "structure_in_HSE06": "One Si lies on a 6-fold site of Al, with 6 O at 1.75 to 1.88 Å. A 6-fold site of Al is empty, 2.45 Å from the Si.", "relaxation_energy_eV": {"HSE06": 1.11, "DD-r²SCAN": 1.53, "HISS": 1.51, "r²SCAN": 0.69}, "phonon_energy_meV": {"HSE06": 61, "DD-r²SCAN": 65, "HISS": 65, "r²SCAN": 65}, "Huang_Rhys_factor": {"HSE06": 15.0, "DD-r²SCAN": 21.0, "HISS": 21.0, "r²SCAN": 8.1}}, {"charge": -1, "net_spin_μB": 1, "structure_in_HSE06": "One Si lies on a 6-fold site of Al, with 6 O at 1.74 to 1.88 Å. A 6-fold site of Al is empty, 2.45 Å from the Si.", "relaxation_energy_eV": {"HSE06": 1.22, "DD-r²SCAN": 1.66, "HISS": 1.66, "r²SCAN": 0.77}, "phonon_energy_meV": {"HSE06": 66, "DD-r²SCAN": 68, "HISS": 69, "r²SCAN": 70}, "Huang_Rhys_factor": {"HSE06": 16.0, "DD-r²SCAN": 22.0, "HISS": 22.0, "r²SCAN": 9.0}}], "electron_capture": {"reaction": "Si_Al–v_Al(0) + e⁻ → Si_Al–v_Al(-1)", "centre": "neutral", "energy_released_eV": {"HSE06": 6.5, "DD-r²SCAN": 7.46, "HISS": 7.3, "r²SCAN": 6.17}, "barrier_rests_on_an_extended_curve_in": "HSE06, DD-r²SCAN, HISS and r²SCAN", "barrier_on_the_curves_eV": {"HSE06": "over 2.5", "DD-r²SCAN": "over 2.5", "HISS": "over 2.5", "r²SCAN": "over 2.5"}, "Marcus's_barrier_eV": {"HSE06": "over 2.5", "DD-r²SCAN": "over 2.5", "HISS": "over 2.5", "r²SCAN": "over 2.5"}, "emitted_light_eV": {"HSE06": 5.28, "DD-r²SCAN": 5.8, "HISS": 5.64, "r²SCAN": 5.4}, "its_width_at_0_K_eV": {"HSE06": 0.61, "DD-r²SCAN": 0.77, "HISS": 0.74, "r²SCAN": 0.63}, "absorbed_light_that_frees_the_carrier_eV": {"HSE06": 7.61, "DD-r²SCAN": 8.99, "HISS": 8.81, "r²SCAN": 6.86}, "doubts_on_the_cross_section": "In HSE06 the capture releases over three times its relaxation energy, where one vibration gives far too little, and other routes usually take over.", "direct_multiphonon_cross_section_at_300_K_cm²": {"HSE06": "under 1e-24", "DD-r²SCAN": "under 1e-24", "HISS": "under 1e-24", "r²SCAN": "under 1e-24"}, "in_HSE06": {"coupling_eV_per_u½Å": 0.009, "coupling_taken_at": "Si_Al–v_Al(-1)", "Sommerfeld_factor_at_300_K": 1.0}}, "hole_capture": {"reaction": "Si_Al–v_Al(-1) + h⁺ → Si_Al–v_Al(0)", "centre": "attractive", "energy_released_eV": {"HSE06": 1.61, "DD-r²SCAN": 2.69, "HISS": 2.15, "r²SCAN": 0.98}, "barrier_rests_on_an_extended_curve_in": "DD-r²SCAN, HISS and r²SCAN", "barrier_on_the_curves_eV": {"HISS": 0.05, "r²SCAN": 0.04}, "Marcus's_barrier_eV": {"HSE06": 0.04, "DD-r²SCAN": 0.19, "HISS": 0.05, "r²SCAN": 0.02}, "emitted_light_eV": {"HSE06": 0.5, "DD-r²SCAN": 1.16, "HISS": 0.64, "r²SCAN": 0.3}, "absorbed_light_that_frees_the_carrier_eV": {"HSE06": 2.83, "DD-r²SCAN": 4.35, "HISS": 3.81, "r²SCAN": 1.75}, "doubts_on_the_cross_section": "With the coupling at Si_Al–v_Al(-1) instead, HSE06 gives 1e-15 cm². A value over 2.0e-14 cm² passes what s-wave scattering allows at 300 K, so it only shows that the capture is very fast.", "direct_multiphonon_cross_section_at_300_K_cm²": {"HSE06": 2e-14, "DD-r²SCAN": 2.4e-15, "HISS": 3.6e-14, "r²SCAN": 2.1e-14}, "its_range_among_the_hybrids_in_decades": 1.2, "in_HSE06": {"coupling_eV_per_u½Å": 0.034, "coupling_taken_at": "Si_Al–v_Al(0)", "Sommerfeld_factor_at_300_K": 15.0, "coefficient_at_300_K_cm³_per_s": 1.6e-07, "cross_section_cm²": {"150 K": 3.8e-14, "450 K": 1.5e-14}, "its_activation_energy_near_300_K_eV": -0.02}}, "agreement_between_methods": {"the_level_lies": {"in the gap's lower half": "HSE06, DD-r²SCAN, HISS and r²SCAN"}, "the_lower_barrier_on_the_curves_is": {"the hole's": "HSE06, DD-r²SCAN, HISS and r²SCAN"}, "the_electron's_capture_is": {"inverted": "HSE06, DD-r²SCAN, HISS and r²SCAN"}, "the_hole's_capture_is": {"inverted": "HSE06, DD-r²SCAN, HISS and r²SCAN"}, "range_of_λ_among_the_hybrids_as_percent_of_its_mean": 30}, "atoms_in_HSE06": {"orbital_that_takes_the_carrier": "By Löwdin's projections at x = 0.5 and one k-point, which can make like atoms differ, it has 56% on O8 (mostly p), 12% on O7 (mostly p), 10% on O10 (mostly p) and 5% on O9 (mostly p), and 4% on the half of the atoms that is furthest from the defect.", "bonds_and_near_distances_that_change_most_Å_from_0_to_-1": ["Al2–O14 1.901 → 2.032", "O8–Al1 1.940 → 1.819", "Al1–O13 1.863 → 1.971", "Al2–O8 1.870 → 1.766", "O8–Al3 1.936 → 1.836", "O8–O9 3.230 → 3.131", "O10–Al4 1.905 → 1.809", "O2–O8 4.077 → 4.036", "O8–O1 2.939 → 2.972"], "shortest_distances_between_a_vacancy's_neighbours_Å": ["O–O 2.54 → 2.54 (2.53 in the perfect crystal)", "O–O 2.54 → 2.54 (2.53 in the perfect crystal)", "O–O 2.55 → 2.55 (2.53 in the perfect crystal)", "O–O 2.82 → 2.84 (2.62 in the perfect crystal)", "O–O 2.84 → 2.83 (2.62 in the perfect crystal)", "O–O 2.85 → 2.86 (2.62 in the perfect crystal)"], "columns": "atom | place at x = 0, in Å from the defect's middle | move to x = 1, in Å | moments at x = 0 and 1, in μB | Bader charges likewise", "nearest_atoms": ["Si1 | 0.00 0.00 -1.22 | 0.00 0.00 0.00 | 0.00 0.00 | 3.31 3.31", "O1 | 0.74 1.26 -0.26 | -0.01 0.01 -0.02 | 0.00 0.00 | -1.69 -1.70", "O2 | -1.47 -0.01 -0.26 | 0.00 0.00 0.00 | 0.00 0.00 | -1.69 -1.70", "O3 | 0.73 -1.28 -0.24 | -0.01 0.00 -0.02 | 0.01 0.00 | -1.69 -1.69", "O4 | 1.57 0.09 -2.25 | 0.00 0.01 -0.01 | 0.00 0.00 | -1.70 -1.70", "O5 | -0.87 1.31 -2.25 | -0.01 0.00 -0.01 | 0.00 0.00 | -1.70 -1.70", "O6 | -0.70 -1.41 -2.25 | 0.00 0.00 -0.01 | 0.00 0.00 | -1.70 -1.70", "O7 | -0.75 1.58 2.11 | -0.03 0.03 0.00 | 0.05 0.01 | -1.66 -1.69", "O8 | 1.86 -0.11 2.09 | -0.08 -0.04 0.03 | 0.73 0.02 | -1.05 -1.69", "O9 | -1.03 -1.55 2.09 | 0.01 0.00 0.00 | 0.73 0.74 | -1.05 -1.04", "Al1 | 2.28 -1.36 0.67 | -0.05 0.09 0.09 | 0.01 0.00 | 2.59 2.59", "Al2 | 2.40 1.45 2.96 | -0.06 -0.11 -0.08 | 0.01 0.00 | 2.59 2.59", "Al3 | 2.40 -1.39 3.43 | 0.01 0.05 -0.07 | 0.01 0.00 | 2.58 2.58", "O10 | 3.81 -1.34 2.07 | 0.09 -0.07 0.01 | 0.12 0.00 | -1.63 -1.72", "O11 | -3.07 -2.63 2.07 | 0.00 0.00 0.00 | 0.13 0.12 | -1.62 -1.63", "O12 | -0.73 4.05 2.08 | 0.00 0.02 0.00 | 0.01 0.00 | -1.72 -1.72", "O13 | 3.09 -2.85 -0.11 | -0.02 0.02 0.01 | 0.00 0.00 | -1.73 -1.72", "O14 | 3.13 2.65 4.24 | -0.02 -0.01 -0.01 | 0.00 0.00 | -1.73 -1.73", "Al4 | 4.77 -2.75 2.92 | 0.01 0.00 -0.01 | 0.01 0.00 | 2.59 2.59"]}, "curves_in_HSE06": {"columns": "x | Q in u½Å | the cell's energy in eV above its own minimum, of Si_Al–v_Al(0) | of Si_Al–v_Al(-1). Brackets mark a point that the curve leaves out, as one charge's electrons are changing their state there or before it, and a dash one that wasn't obtained.", "points": ["-1.59 | -2.34 | 2.606 | –", "-1.18 | -1.73 | 1.404 | –", "-0.78 | -1.14 | 0.606 | (1.907)", "-0.39 | -0.58 | 0.152 | 1.319", "0.00 | 0.00 | 0.000 | 0.829", "0.25 | 0.37 | 0.058 | 0.531", "0.50 | 0.73 | 0.218 | 0.261", "0.75 | 1.10 | 0.447 | 0.069", "1.00 | 1.47 | 0.712 | 0.000", "1.36 | 2.00 | 1.127 | 0.151", "1.72 | 2.52 | (1.674) | 0.608", "2.08 | 3.05 | – | 1.408", "2.45 | 3.60 | – | 2.609"]}, "host_crystal": {"primitive_cell_Å": ["-4.7596 0.0000 0.0000", "2.3798 -4.1219 0.0000", "-2.3798 1.3740 4.3321"], "supercell_matrix": [[-2, -3, -1], [0, 2, -1], [3, 0, -1]], "nearest_image_Å": 12.7, "means_over_directions_in_r²SCAN": {"optical_permittivity": 3.1, "static_permittivity": 10.1, "mean_longitudinal_optical_phonon_meV": 108}, "masses_of_one_band_and_valley_in_HSE06": {"electron": {"density_of_states": 0.38, "harmonic_mean": 0.38}, "hole": {"density_of_states": 2.1, "harmonic_mean": 0.9}}}, "notes_on_the_results": {"notes_with_values_in_HSE06_unless_they_name_another_method": ["This Si_Al–v_Al(-1) lies 0.27 eV above the lowest that was found at that charge, and so is metastable. The level between the two charges' lowest states is at 1.34 eV from the valence band's edge.", "In HSE06 the carrier moves to other atoms on the way to the conduction band, and the curves follow it. Its first orbital might give a lower barrier.", "In HSE06 the carrier moves to other atoms on the way to the valence band, and the curves follow it. Its first orbital might give a lower barrier.", "In DD-r²SCAN and HISS the carrier changes its orbital on the defect between the minima. The curves keep to one orbital, so barriers beyond that change are less sure.", "In r²SCAN Si_Al–v_Al(-1) has a partly filled level, so its values are less sure."]}, "run_times": ["HSE06 relaxation and search for lower electronic states in our DFT code, 4 runs (189 atoms): 24 to 45 s each on one H100.", "HSE06 in our DFT code: both charges' relaxations, the points of both curves, and the searches for lower electronic states (189 atoms): 171 s on one H100.", "HSE06 relaxation of the perfect supercell, and band edges in the primitive cell, in our DFT code (190 atoms): 22 s on one H200.", "HSE06 electron–phonon couplings with the band edges in our DFT code (189 atoms): 140 s on one H100.", "DD-r²SCAN in our DFT code: both charges' relaxations, the points of both curves, and the searches for lower electronic states (189 atoms): 274 s on one H100.", "DD-r²SCAN relaxation of the perfect supercell, and band edges in the primitive cell, in our DFT code (190 atoms): 14 s on one H200.", "HISS in our DFT code: both charges' relaxations, the points of both curves, and the searches for lower electronic states (189 atoms): 372 s on one H100.", "HISS relaxation of the perfect supercell, and band edges in the primitive cell, in our DFT code (190 atoms): 28 s on one H200.", "r²SCAN in our DFT code: both charges' relaxations, the points of both curves, and the searches for lower electronic states (189 atoms): 1,044 s on 32 vCPUs (Intel Xeon 6975P-C).", "r²SCAN relaxation of the perfect supercell, and band edges in the primitive cell, in our DFT code (190 atoms): 12 s on 32 vCPUs (AMD EPYC)."]}